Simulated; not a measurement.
{"material": "amorphous Ti₀.₈Al₀.₂O₁.₉ on 4H-SiC", "family": "amorphous insulators on GaN and silicon carbide", "design": {"channel": "4H-SiC", "host": "Ti", "guest": "Al", "share": 0.2, "nitrogen": 0}, "what": "band alignment of amorphous Ti₀.₈Al₀.₂O₁.₉ on 4H-SiC(0001)", "method": "The line-up is the mean of 9 stacks in r²SCAN, and the insulator's edges are the median of 6 vibrating cells in dielectric-dependent PBE0. All were quenched with the learned potential PET-MAD. The channel's edges are HSE06's, with spin–orbit coupling. The code is our DFT code, but for the channel's lattice and spin–orbit shift and the permittivity, which are VASP's. The interfaces are abrupt, with no interlayer. A stack has a gap if r²SCAN gives it over 0.3 eV at its one k-point. The others are averaged in, and the barriers are unsound if they are the majority. VASP is version 6.6.1, in our patched build r9 for the channel, and our patched build r10 for the permittivity. Stacks and cells of the glass are tested by their structures, with limits of our own, and those that fail are left out of the means. A stack fails if no chain of bonds leads through its insulator, if it holds a molecule of N₂, or if it partly crystallised. A cell of the glass fails for either of the last two reasons, and also counts as partly crystallised if neighbouring cations' bond-order vectors q₆ overlap by over 0.5 on average. One with a bond between two anions is also run in r²SCAN on 2×2×2 k-points, and fails unless it has a gap of at least 0.5 eV there. Any that fail several tests are counted under only one. The method's own check against measurements was made without these tests. In 5 of the 6 cells of the glass that count, the conduction edge passes over a different number of empty levels in the snapshot than at rest, so its shift with the vibrations is partly a change of level. PET-MAD gives forces in two ways, as the gradient of its energy and by a quicker direct prediction, which needn't agree with it. The glass alone was quenched with the gradient. The stacks, and the glasses in the method's own check against measurements, were quenched with the direct forces. On average, the middles of the stacks' films are 88% as dense as the glass. The optical permittivity is from r²SCAN in VASP.", "check_against_measurements": {"summary": "Barriers for holes were compared with 18 photoemission values from three groups, mostly of simple oxides on GaN. A change of insulator within one group's values was 0.63 eV off, against 1.03 eV for predicting no change, but among the metal oxides alone it was hardly better than predicting no change. Barriers for electrons failed the same check (1.6 eV off, no better than no change), and oxynitrides, the interface's own dipole and the other properties are unchecked.", "properties": {"barrier for holes": {"bar": "missed, with an error in a change of 0.63 eV, where 0.5 was allowed and predicting no change gives 1.03", "least_change_taken_as_resolved": "0.65 eV"}}, "failed": {"barrier for electrons": "an error in a change of 1.63 eV, against a bar of 0.50 and 1.60 for predicting no change"}}, "known_limit": "Against 12 measured cases on GaN and SiC, ten of this method's conduction edges were within about 0.8 eV, as often high as low. MgO's was about 3 eV too low, and that of an oxide of Al and Ti 1.5 eV too high. So a change in the barrier for electrons between insulators was no better than predicting none.", "caveats": ["By our own rule, a cell is partly crystallised if its cations' strongest Bragg peak is over half a perfect crystal's. Glassy ones have 0.15 to 0.4 of it, and some lie between.", "The hybrid's gaps of these glasses can miss those of real films by about 2 eV either way. Silica's is 9.9 eV against a measured 8.9 (Afanas'ev and Stesmans, 2000), and MgO's barriers on GaN are 2.3 eV for holes and 0.1 for electrons, against a measured 1.2 and 2.8 (Supardan and colleagues, 2019)."], "why_null": "On GaN, this method put the conduction edge about 3 eV too low for MgO, and 1.5 eV too high for an oxide of Al and Ti, so it gives no barrier for electrons for insulators like those.", "percent_of_stacks_with_a_gap": 100.0, "channel_gap_ev": 3.137, "values": {"electron_barrier_ev": null, "hole_barrier_ev": 2.13, "insulator_gap_ev": 5.027, "density_g_cm3": 3.165, "optical_permittivity": 4.156}, "standard_errors_of_sampling": {"electron_barrier_ev": null, "hole_barrier_ev": 0.122, "insulator_gap_ev": 0.094, "density_g_cm3": 0.043, "optical_permittivity": 0.068}, "tests_of_the_structures": {"stacks": {"calculated": 10, "passed": 9, "partly_crystallised": 1}, "cells_of_the_glass": {"calculated": 6, "passed": 6}}, "definitions": "The barrier for holes is the channel's valence edge less the insulator's, and that for electrons is the insulator's conduction edge less the channel's. By our own rule, the glass's valence edge passes over one filled level for every 20 anions, which in oxides usually puts it 0.2 to 0.7 eV under the highest, and with nitrogen can put it further. Its conduction edge passes over up to as many empty levels that are spread over fewer than ten atoms.", "run_times": ["r²SCAN and HSE06 on the channel's crystal in our DFT code (8 atoms): 8 s on 16 vCPUs (Intel Xeon).", "melt and quench of the insulator on the channel with PET-MAD, 10 runs (267 atoms): 1,527 to 2,551 s each on 16 vCPUs (AMD EPYC).", "r²SCAN relaxation of the stack in our DFT code, 10 runs (363 atoms): 159 to 641 s each on 16 vCPUs (AMD EPYC, Intel Xeon).", "melt, quench and vibrations of the glass with PET-MAD, on its energy's gradient, 6 runs (116 atoms): 3,878 to 4,154 s each on 4 vCPUs (AMD EPYC).", "r²SCAN relaxation of the glass in our DFT code, 6 runs (116 atoms): 166 to 371 s each on 16 vCPUs (AMD EPYC).", "levels of the glass in our DFT code, once with HSE06 and twice with dielectric-dependent PBE0, 6 runs (116 atoms): 384 to 989 s each on 16 vCPUs (AMD EPYC, Intel Xeon)."]}